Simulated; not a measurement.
{"formula": "Ti2IBrCl2", "space_group": "Pmn2_1", "property": "refractive index and optical absorption", "method": {"name": "r²SCAN+U+rVV10 by independent particles, moved to HSE06's gap, without excitons, local fields, phonons or spin–orbit coupling", "program": "dft", "known_error": "We have no test on magnets, and in our tests on 54 other crystals with direct gaps over 1.2 eV, it missed the refractive index measured below the gap by 3% on average."}, "notes": ["In a magnet one shift for all transitions is crude, and those within an ion's own shell, which colour many such crystals, are missing. Its magnetic order, with its orbitals, has less symmetry than the given structure, and so adds to any difference between polarisations. Domains, or warmth, would average that part out. Local fields would lower the index and the absorption most for light polarised perpendicular to its layers. In our tests on four layered semiconductors, that index less the one within the layers was 0.2 to 0.6 too high, so a large birefringence may be half the real one, and a small one many times too small or of the wrong sign. If p, d or f levels of I form a band edge, spin–orbit coupling mixes them, which can brighten a weak or forbidden transition, though not one that parity forbids, and can shrink the spread between polarisations.", "The onsets share the error of HSE06's gap. In our tests on 44 magnetic insulators of 3d metals, HSE06 missed the measured gap, mostly an edge of absorption, by 0.7 eV on average, and was usually too wide.", "The remaining notes are on the crystal's structure and ground state.", "In our tests on five chlorides and bromides, the gap in r²SCAN with a U was up to 1.5 eV too narrow.", "r²SCAN+U+rVV10 can choose the wrong magnetic order, or give one to a crystal that really has none."], "caution": "Some of these results are doubtful; see the notes after them.", "structure": {"cell": {"a": 3.887, "b": 6.658, "c": 13.015}, "sites": [["Ti", "2a", 0, -0.1167, -0.0021], ["Ti", "2a", 0, 0.6121, 0.5], ["I", "2a", 0, 0.9515, 0.639], ["Br", "2a", 0, 0.2813, 0.3785], ["Cl", "2a", 0, 0.219, 0.9003], ["Cl", "2a", 0, 0.5546, 0.0996]], "relaxed_in": "r²SCAN+U+rVV10 (U = 1.4 eV on Ti)", "starting_structure": "a calculated one from the Open Quantum Materials Database"}, "values": {"refractive_index_at_long_wavelengths": 1.96, "electronic_permittivity": 3.85, "refractive_index_at_589_nm": 2.04, "refractive_index_at_589_nm_by_polarisation": {"along a": 2.07, "along b": 2.09, "along c": 1.95}, "birefringence_at_long_wavelengths": 0.1, "birefringence_at_589_nm": 0.164, "abbe_number": null, "onset_of_direct_absorption_at_1_per_μm_eV": 2.71, "onset_above_band_gap_eV": 0.13, "onset_of_direct_absorption_at_10_per_μm_eV": 2.82, "direct_absorption_at_589_nm_per_μm": 0, "efficiency_of_an_ideal_solar_cell_0.5_μm_thick_by_direct_absorption_percent": 6.9}, "ground_state": {"method": "r²SCAN+U+rVV10", "program": "dft", "energy_above_hull_meV_per_atom": 23, "magnetic_order": "antiferromagnetic"}, "notes_on_the_results": {"notes": ["Every transition is moved up by 0.53 eV, which makes the least direct gap 2.70 eV, as in HSE06. The band gap in HSE06 is 2.59 eV, and without phonons nothing is absorbed between the two.", "The transition across r²SCAN+U+rVV10's least direct gap is forbidden or nearly so: its Kane energy 2|p|²/m is under 0.01 eV. No transition at that point up to 3.0 eV higher has a mean Kane energy of 1 eV.", "Some polarisation reaches 1 per μm at 2.70 eV, but from 3.25 to 3.40 eV none does, and only at 3.65 eV do they all. By axis, it is first reached at 2.71 eV along a, 2.71 eV along b and 3.65 eV along c. In between, the strongest absorption falls back to 0.21 per μm, at 3.32 eV.", "Up to 10 eV, the mean ε₂, smoothed by 0.1 eV, has peaks of 0.97 at 2.9 eV, 0.88 at 3.8 eV, 4.9 at 6.4 eV and 4.9 at 7.2 eV.", "The mean index rises by 0.1012 from 656 to 486 nm, for an Abbe number of 10.3, which doesn't count, since the crystal absorbs at or near those wavelengths.", "Sunlight (AM1.5G) offers 5.2 mA/cm² above the band gap of 2.59 eV, of which a film 500 nm thick on a mirror, with no reflection at its front, absorbs 3.3 by direct transitions. With only the radiative loss of a perfect absorber with that gap, a film's efficiency would be 6.9%.", "The order of its spins splits polarisations that the given structure makes alike, so the spread of the onsets is unsure, and the birefringence may owe something to that order.", "A weaker band lies below the main absorption, and the onset at 1 per μm may be either's.", "The remaining notes are on the crystal's structure and ground state.", "The crystal's relaxation moved far from the starting structure.", "In its magnetic order, a distortion strains the crystal by up to 0.2% and shifts atoms by up to 0.02 Å, which is averaged out in the structure that is given."]}, "run_times": {"this_property": ["HSE06 single point with band energies (24 atoms, 12 k-points, bands at 7 k-points, spin-polarised): 4.2 min on 32 vCPUs (Intel Xeon).", "r²SCAN+U+rVV10 single point with independent-particle optics (24 atoms, 60 k-points, 30-point k-mesh for the optics, 284 bands, k·p interpolation between the k-points, spin-polarised): 4.5 min on 16 vCPUs (Intel Xeon).", "r²SCAN+U+rVV10 single point with independent-particle optics (24 atoms, 60 k-points, 1 k-point for the optics, 84 empty bands, spin-polarised): 4.3 min on 16 vCPUs (Intel Xeon).", "Together these used 4.6 vCPU-hours."]}}